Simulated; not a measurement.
{"formula": "Ni(H3PO4)2(H2PO4)2", "space_group": "P-1", "property": "refractive index and optical absorption", "method": {"name": "r²SCAN+U+rVV10 by independent particles, moved to HSE06's gap, without excitons, local fields, phonons or spin–orbit coupling", "program": "dft", "known_error": "We have no test on magnets, and in our tests on 54 other crystals with direct gaps over 1.2 eV, it missed the refractive index measured below the gap by 3% on average."}, "notes": ["In a magnet one shift for all transitions is crude, and those within an ion's own shell, which colour many such crystals, are missing. Local fields would lower the index and the absorption most for light polarised perpendicular to its chains.", "The onsets share the error of HSE06's gap. In our tests on 44 magnetic insulators of 3d metals, HSE06 missed the measured gap, mostly an edge of absorption, by 0.7 eV on average, and was usually too wide.", "Coordinates of k are in the reciprocal axes of the conventional cell.", "The remaining notes are on the crystal's structure and ground state.", "In our tests on oxides of divalent Mn or Ni, the gap in r²SCAN with a U was mostly too narrow, by up to 1.8 eV.", "r²SCAN+U+rVV10 can choose the wrong magnetic order, or give one to a crystal that really has none."], "caution": "The crystal's structure or ground state is in some doubt; see the notes after the results.", "values": {"refractive_index_at_long_wavelengths": 1.57, "electronic_permittivity": 2.48, "refractive_index_at_589_nm": 1.58, "refractive_index_at_589_nm_by_polarisation": {"at 34° from c": 1.55, "at 23° from b": 1.59, "at 31° from a": 1.61}, "birefringence_at_long_wavelengths": 0.06, "birefringence_at_589_nm": 0.062, "abbe_number": 83, "onset_of_direct_absorption_at_1_per_μm_eV": 6.28, "onset_above_band_gap_eV": 0.18, "onset_of_direct_absorption_at_10_per_μm_eV": 9.21, "direct_absorption_at_589_nm_per_μm": 0, "efficiency_of_an_ideal_solar_cell_0.5_μm_thick_by_direct_absorption_percent": 0.0}, "structure": {"cell": {"a": 5.201, "b": 7.097, "c": 7.968, "alpha": 100.37, "beta": 97.33, "gamma": 92.69}, "sites": [["Ni", "1a", 0, 0, 0], ["H", "2i", 0.011, 0.6338, 0.7633], ["H", "2i", 0.2265, 0.1325, 0.5741], ["H", "2i", 0.3505, 0.3187, 0.9621], ["H", "2i", 0.3645, 0.9107, 0.2643], ["H", "2i", 0.4023, 0.423, 0.3568], ["P", "2i", 0.0498, 0.3241, 0.752], ["P", "2i", 0.4316, 0.8281, 0.7712], ["O", "2i", 0.0991, 0.4971, 0.2718], ["O", "2i", 0.1034, 0.2326, 0.5667], ["O", "2i", 0.1056, 0.8158, 0.1715], ["O", "2i", 0.1579, 0.8191, 0.8177], ["O", "2i", 0.3116, 0.3952, 0.8681], ["O", "2i", 0.3499, 0.1636, 0.0818], ["O", "2i", 0.442, 0.6483, 0.6263], ["O", "2i", 0.4662, 0.0096, 0.6862]], "relaxed_in": "r²SCAN+U+rVV10 (U = 2.4 eV on Ni)", "starting_structure": "a guess, made by putting other elements into another crystal's structure, and relaxing or resizing it with learned potentials"}, "ground_state": {"method": "r²SCAN+U+rVV10", "program": "dft", "energy_above_hull_meV_per_atom": 0, "magnetic_order": "ferromagnetic", "kind_of_order_is_decided_in_this_method": false}, "notes_on_the_results": {"notes": ["Every transition is moved up by 1.17 eV, which makes the least direct gap 6.16 eV, as in HSE06. The band gap in HSE06 is 6.10 eV, and without phonons nothing is absorbed between the two.", "The transition across r²SCAN+U+rVV10's least direct gap, at the zone-boundary point k = (0.5, 0.5, −0.5), is forbidden or nearly so: its Kane energy 2|p|²/m is under 0.01 eV. No transition at that point up to 3.0 eV higher has a mean Kane energy of 1 eV.", "Some polarisation reaches 1 per μm at 6.23 eV, and at 6.76 eV all of them do, a spread of 0.53 eV. The first polarisation lies at 17° from a and the last at 18° from b, 71° apart. In between, the strongest absorption falls back to 1.0 per μm, at 6.38 eV.", "Up to 13 eV, the mean ε₂, smoothed by 0.1 eV, has a peak of 0.31 at 7.2 eV.", "The remaining notes are on the crystal's structure and ground state.", "The magnetic order is undecided, since the lowest states are too close to rank with confidence."]}, "run_times": {"this_property": ["HSE06 single point with band energies (31 atoms, 24 k-points, bands at 6 k-points, spin-polarised): 65 s on 16 vCPUs (Intel Xeon).", "r²SCAN+U+rVV10 single point with independent-particle optics (31 atoms, 160 k-points, 80-point k-mesh for the optics, 150 bands, k·p interpolation between the k-points, spin-polarised): 97 s on 16 vCPUs (Intel Xeon).", "r²SCAN+U+rVV10 single point with independent-particle optics (31 atoms, 160 k-points, 1 k-point for the optics, 55 empty bands, spin-polarised): 2.5 min on 16 vCPUs (Intel Xeon).", "Together these used 83 vCPU-minutes."]}}